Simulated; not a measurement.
{"formula": "MoSe2", "space_group": "P6_3/mmc", "property": "infrared spectrum", "method": {"name": "r²SCAN+rVV10, from the harmonic vibrations at Γ and the Born charges, with the response to a field in r²SCAN", "program": "dft", "known_error": "In our tests of r²SCAN on 200 measured infrared and Raman lines of 41 crystals, half of the frequencies were within 1.6% and nine in ten within 7%, soft ones worst, but no intensity was compared with a measurement."}, "notes": ["The lines are at their harmonic, transverse frequencies. Stability away from Γ wasn't calculated. Intensities are areas, averaged over directions and for a mole of the formula as it's written. A relative one has the largest as 100, and is null where symmetry forbids the line. Brackets give the direction of the field that is absorbed. Only the main shares of the kinetic energy are given. A line with no motion named may still stretch bonds."], "caution": "The crystal's structure or ground state is in some doubt; see the notes after the results.", "values": {"infrared_active_lines": 2, "strongest_line_cm-1": 287, "its_intensity_km_per_mol": 85.4, "total_intensity_km_per_mol": 95.3, "highest_polar_longitudinal_frequency_cm-1": 354, "lines": [{"frequency_cm-1": 25, "symmetry": "E2g", "relative_intensity": null, "raman_active": true, "kinetic_energy": "Se 62%, Mo 38%"}, {"frequency_cm-1": 44, "symmetry": "B1g", "relative_intensity": null, "raman_active": false, "kinetic_energy": "Se 62%, Mo 38%"}, {"frequency_cm-1": 168, "symmetry": "E2u", "relative_intensity": null, "raman_active": false, "kinetic_energy": "Se 100%"}, {"frequency_cm-1": 170, "symmetry": "E1g", "relative_intensity": null, "raman_active": true, "kinetic_energy": "Se 100%"}, {"frequency_cm-1": 243, "symmetry": "B2u", "relative_intensity": null, "raman_active": false, "kinetic_energy": "Se 100%"}, {"frequency_cm-1": 248, "symmetry": "A1g", "relative_intensity": null, "raman_active": true, "kinetic_energy": "Se 100%"}, {"frequency_cm-1": 287, "symmetry": "E2g", "relative_intensity": null, "raman_active": true, "kinetic_energy": "Mo 62%, Se 38%", "motion": "stretches Mo–Se"}, {"frequency_cm-1": 287, "symmetry": "E1u (⊥ c)", "relative_intensity": 100, "raman_active": false, "kinetic_energy": "Mo 62%, Se 38%", "motion": "stretches Mo–Se"}, {"frequency_cm-1": 352, "symmetry": "A2u (∥ c)", "relative_intensity": 12, "raman_active": false, "kinetic_energy": "Mo 62%, Se 38%", "motion": "stretches Mo–Se"}, {"frequency_cm-1": 355, "symmetry": "B1g", "relative_intensity": null, "raman_active": false, "kinetic_energy": "Mo 62%, Se 38%", "motion": "stretches Mo–Se"}]}, "structure": {"cell": {"a": 3.305, "c": 13.092}, "sites": [["Mo", "2c", "1/3", "2/3", 0.25], ["Se", "4f", "1/3", "2/3", 0.6234]], "relaxed_in": "r²SCAN+rVV10", "starting_structure": "a calculated one from the Materials Project"}, "ground_state": {"method": "r²SCAN+rVV10", "program": "dft", "energy_above_hull_meV_per_atom": 0, "magnetic_order": "none"}, "notes_on_the_results": {"notes": ["By symmetry, the optical modes are A1g + E1g + 2E2g, seen in Raman spectra alone; A2u + E1u, seen in infrared spectra alone; and 2B1g + B2u + E2u, seen in neither.", "The Born charges, as means over directions and each element's atoms, are −1.34 for Mo and 0.67 for Se.", "The remaining notes are on the crystal's structure and ground state.", "At its size, the gap in r²SCAN+rVV10 is typically 20 to 40% too narrow, by our tests, and can be under half the real one."]}, "run_times": {"this_property": ["r²SCAN+rVV10 finite-difference Γ-point phonons with their ground state (6 atoms, 300 k-points): 34 s on 16 vCPUs (Intel Xeon).", "r²SCAN DFPT permittivity and Born charges with their ground state (6 atoms, 300 k-points, 400-point k-mesh for the field's response in a reduced basis): 2.1 min on 16 vCPUs (Intel Xeon).", "Together these used 43 vCPU-minutes."]}}